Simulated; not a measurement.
{"series": "Mo in place of Al at the grain boundaries of RuAl (CsCl type)", "what_changes": "the boundary", "about": "These values are gathered from the members' own records, and the series may have further members that aren't given here. A pair of members is compared in the methods that have both. The methods disagree on it if two put it in opposite orders, each by more than any stated margin, and it's otherwise too close to tell if one is within that margin. Signs are counted likewise. A percentage is null where the mean size is within the margin. Agreement between methods doesn't show that they're right.", "quantities": [{"quantity": "segregation energy, in eV: the guest's lowest form at the boundary less its lowest in the bulk, so negative where it's bound", "methods_and_checks": ["r²SCAN relaxations, from a learned potential's search, with the other methods as single points on those structures, scaled to their own lattices. They're at 0 K, with one guest in a small periodic cell. A guest is kept to its named sort of site, in the bulk too, though it may prefer another. In our tests on 6 cases in conducting compounds, twice the area moved the lowest segregation energy by 0.03 eV on average (3% of the mean size, and at most 0.05 eV), and the change in the work of separation by 0.02 eV on average (2% of the mean size, and at most 0.03 eV). Harder searches on other potentials found a form over 0.05 eV lower, in the bulk or at the boundary, in 1 of 20 random cases, and on the faces in 1 of 20. The wider cells were of NiAl, RuAl and TiN, the searches were in those, ZrN and TaN, and neither had a silicide or an antisite. Too few measurements could be compared to pass or fail our segregation energies in conducting compounds. Against the only one, a loosely measured free energy in NiAl, r²SCAN bound the guest too strongly, by 438% of the measured size."], "members": [{"member": "Σ3 (112)[1-10] symmetric tilt boundary", "note": "In r²SCAN, at the boundary, the cell without the guest is magnetic, which may be an artefact.", "r²SCAN": -0.44, "PBEsol": -0.54, "RPBE": -0.47}, {"member": "Σ5 (210)[001] symmetric tilt boundary", "r²SCAN": -0.01, "PBEsol": -0.1, "RPBE": -0.05}, {"member": "Σ5 (310)[001] symmetric tilt boundary", "r²SCAN": 0.42, "PBEsol": 0.36, "RPBE": 0.35}, {"member": "Σ3 (111)[1-10] symmetric tilt boundary", "r²SCAN": 0.51, "PBEsol": 0.45, "RPBE": 0.44}], "agreement": {"margin": 0.05, "all methods": {"on_each_member's_sign": {"agree": 3, "disagree": 0, "too_close_to_tell": 1}, "on_each_pair's_order": {"agree": 6, "disagree": 0}}, "PBEsol against r²SCAN": {"on_each_member's_sign": {"agree": 3, "disagree": 0, "too_close_to_tell": 1}, "on_each_pair's_order": {"agree": 6, "disagree": 0}, "mean_difference": -0.0775, "mean_absolute_difference_as_percent_of_the_mean_size": 22.5, "mean_absolute_difference_in_changes_between_members_as_percent_of_their_mean_size": 4.6}, "RPBE against r²SCAN": {"on_each_member's_sign": {"agree": 3, "disagree": 0, "too_close_to_tell": 1}, "on_each_pair's_order": {"agree": 6, "disagree": 0}, "mean_difference": -0.0525, "mean_absolute_difference_as_percent_of_the_mean_size": 15.2, "mean_absolute_difference_in_changes_between_members_as_percent_of_their_mean_size": 4.6}}}, {"quantity": "change in the ideal work of separation, in eV for each guest, when the boundary is parted into two free faces, with the guest in its lowest form on or just under either face", "methods_and_checks": ["r²SCAN relaxations, from a learned potential's search, with the other methods as single points on those structures, scaled to their own lattices. They're at 0 K, with one guest in a small periodic cell. A guest is kept to its named sort of site, in the bulk too, though it may prefer another. In our tests on 6 cases in conducting compounds, twice the area moved the lowest segregation energy by 0.03 eV on average (3% of the mean size, and at most 0.05 eV), and the change in the work of separation by 0.02 eV on average (2% of the mean size, and at most 0.03 eV). Harder searches on other potentials found a form over 0.05 eV lower, in the bulk or at the boundary, in 1 of 20 random cases, and on the faces in 1 of 20. The wider cells were of NiAl, RuAl and TiN, the searches were in those, ZrN and TaN, and neither had a silicide or an antisite. Too few measurements could be compared to pass or fail our changes to cohesion in conducting compounds. r²SCAN had the right sign for 0 of 2 guests that mechanical tests find to strengthen NiAl's boundaries, or for 2 of 2 with the guest left where the cut finds it. No other compound was checked."], "members": [{"member": "Σ3 (112)[1-10] symmetric tilt boundary", "note": "In r²SCAN, at the boundary, the cell without the guest is magnetic, which may be an artefact. In r²SCAN, on the faces, the cell without the guest is magnetic, which may be an artefact.", "r²SCAN": 0.46, "PBEsol": 0.48, "RPBE": 0.41}, {"member": "Σ5 (210)[001] symmetric tilt boundary", "note": "In r²SCAN, on the faces, the cell without the guest is magnetic, which may be an artefact.", "r²SCAN": 0.19, "PBEsol": 0.23, "RPBE": 0.19}, {"member": "Σ5 (310)[001] symmetric tilt boundary", "note": "In r²SCAN, PBEsol and RPBE, on the faces, the cell without the guest is magnetic, and the guest can change its moments.", "r²SCAN": -0.19, "PBEsol": -0.18, "RPBE": -0.16}, {"member": "Σ3 (111)[1-10] symmetric tilt boundary", "note": "In r²SCAN, PBEsol and RPBE, on the faces, the cell without the guest is magnetic, and the guest can change its moments. So its faces are metastable, and the value of a guest that disturbs them is unsure by up to about 0.8 eV. ", "r²SCAN": -0.46, "PBEsol": -0.74, "RPBE": -0.62}], "agreement": {"margin": 0.05, "all methods": {"on_each_member's_sign": {"agree": 4, "disagree": 0}, "on_each_pair's_order": {"agree": 6, "disagree": 0}}, "PBEsol against r²SCAN": {"on_each_member's_sign": {"agree": 4, "disagree": 0}, "on_each_pair's_order": {"agree": 6, "disagree": 0}, "mean_difference": -0.0525, "mean_absolute_difference_as_percent_of_the_mean_size": 26.9, "mean_absolute_difference_in_changes_between_members_as_percent_of_their_mean_size": 30.9}, "RPBE against r²SCAN": {"on_each_member's_sign": {"agree": 4, "disagree": 0}, "on_each_pair's_order": {"agree": 6, "disagree": 0}, "mean_difference": -0.045, "mean_absolute_difference_as_percent_of_the_mean_size": 18.5, "mean_absolute_difference_in_changes_between_members_as_percent_of_their_mean_size": 19.7}}}]}